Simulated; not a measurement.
{"formula": "Sr2CoIrO6", "space_group": "P-1", "property": "dielectric response", "method": {"name": "r²SCAN+U (U = 2.3 eV on Co) finite displacements for the vibrations and the Born charges, by forces and Berry phases, and HSE06 perturbation theory for the electronic permittivity, at 0 K, in its magnetic order", "program": "dft", "known_error": "In our tests of this method on magnetic insulators in which HSE06 gave a value, most of them with a U, the electronic permittivity was typically 5% from the measured one (12 crystals, whose mean errors reached 10%), and the static one typically 7% (15, many measured at room temperature, whose mean errors reached 21%), but no tested crystal had a moment on a 4d or 5d metal."}, "notes": ["Perturbation theory here doesn't take r²SCAN with spin, so the electronic permittivity is HSE06's, on the same structure.", "The indices and the reflectance, at normal incidence, hold well below the gap and above the vibrations, and the polarisability is by Clausius and Mossotti's relation. A single permittivity is a mean over directions, and the single index and the reflectance follow from the mean electronic permittivity. The principal indices are listed lowest first, and the birefringence is their spread.", "Tensors have x along a and y in the plane of a and b, and a Born tensor is that of the atom at its site's listed position, with a row for each direction of the field. An element's sites are numbered in the structure's order.", "The listed frequencies are harmonic, at Γ and transverse, with each degenerate set given once. Stability away from Γ wasn't calculated.", "The values leave out spin–orbit coupling.", "The remaining notes are on the crystal's structure and ground state.", "With spin–orbit coupling a gap in r²SCAN+U is usually too narrow, so it needn't be nearer the real one than the gap without.", "The magnetic orders were compared without spin–orbit coupling, which is strong on Ir, and can change which is lowest.", "r²SCAN+U can choose the wrong magnetic order, or give one to a crystal that really has none.", "With a U, an order of the d orbitals can distort a crystal far more than it really does."], "caution": "Some of these results are doubtful; see the notes after them.", "values": {"static_permittivity": 19.7, "electronic_permittivity": 6.64, "ionic_permittivity": 13.0, "refractive_index": 2.58, "principal_refractive_indices": [2.457, 2.606, 2.662], "birefringence": 0.205, "reflectance_below_the_gap": 0.194, "electronic_polarisability_Å3_per_formula_unit": 19.2, "static_permittivity_tensor": [[20.4, 0.8, -0.3], [0.8, 18.3, 0.2], [-0.3, 0.2, 20.3]], "electronic_permittivity_tensor": [[6.59, 0.52, -0.04], [0.52, 6.53, 0.05], [-0.04, 0.05, 6.79]], "born_charges_e": [{"site": "Sr1", "mean": 2.57, "tensor": [[2.55, -0.08, 0.06], [-0.13, 2.6, -0.1], [0.12, 0.08, 2.56]]}, {"site": "Sr2", "mean": 2.54, "tensor": [[2.53, 0.16, -0.03], [0.18, 2.56, -0.07], [-0.1, 0.1, 2.54]]}, {"site": "Co1", "mean": 2.8, "tensor": [[3.0, -0.36, -0.33], [-0.62, 2.81, 0.18], [-0.02, 0.19, 2.6]]}, {"site": "Co2", "mean": 2.76, "tensor": [[2.68, -0.78, -0.4], [-0.52, 3.07, 0], [0.15, -0.11, 2.51]]}, {"site": "Ir1", "mean": 7.07, "tensor": [[6.85, 0.57, -0.19], [0.24, 7.16, -0.04], [0.02, 0.6, 7.22]]}, {"site": "Ir2", "mean": 7.1, "tensor": [[7.17, 0.43, -0.2], [0.56, 6.83, -0.06], [0.22, 0.82, 7.31]]}, {"site": "O1", "mean": -2.48, "tensor": [[-1.68, -0.03, 0.16], [-0.01, -1.71, -0.3], [0.06, -0.77, -4.05]]}, {"site": "O2", "mean": -2.38, "tensor": [[-2.45, -1.28, 0.24], [-1.02, -3.13, 0.29], [0.07, 0.21, -1.55]]}, {"site": "O3", "mean": -2.44, "tensor": [[-3.15, -1.18, 0.35], [-1.25, -2.53, 0.17], [0.12, 0.03, -1.63]]}, {"site": "O4", "mean": -2.64, "tensor": [[-3.28, 1.25, -0.19], [1.19, -2.79, 0.11], [-0.21, 0.19, -1.85]]}, {"site": "O5", "mean": -2.61, "tensor": [[-2.91, 1.11, -0.12], [1.23, -3.11, 0.09], [-0.15, 0.14, -1.8]]}, {"site": "O6", "mean": -2.44, "tensor": [[-1.46, 0.12, 0.09], [-0.02, -1.82, -0.22], [-0.1, -0.74, -4.04]]}], "infrared_active_frequencies_cm-1": [89, 98, 107, 120, 129, 138, 142, 144, 150, 200, 204, 211, 214, 230, 233, 256, 270, 297, 302, 324, 333, 336, 345, 356, 370, 382, 418, 602, 608, 612, 614, 622, 626], "permittivity_that_each_adds": [0.03, 0.22, 0.22, 0.33, 0.66, 0.47, 1.17, 0.31, 0.8, 1.08, 0.44, 0.67, 0.33, 0.67, 0.07, 0.02, 0.11, 0.07, 0.1, 0.18, 0.46, 0.86, 0.6, 0.99, 0.15, 0.04, 0.03, 0.28, 0.56, 0.3, 0.24, 0.28, 0.26], "other_optical_frequencies_cm-1": [61, 91, 107, 110, 117, 141, 144, 156, 160, 205, 220, 258, 329, 351, 383, 395, 401, 427, 541, 565, 570, 668, 710, 733], "highest_polar_longitudinal_frequency_cm-1": 739}, "structure": {"cell": {"a": 5.568, "b": 5.59, "c": 7.917, "alpha": 89.93, "beta": 89.9, "gamma": 89.52}, "sites": [["Sr", "2i", 0.0192, 0.5038, 0.7507], ["Sr", "2i", 0.4791, 0.003, 0.2489], ["Co", "1a", 0, 0, 0], ["Co", "1h", 0.5, 0.5, 0.5], ["Ir", "1b", 0, 0, 0.5], ["Ir", "1e", 0.5, 0.5, 0], ["O", "2i", 0.013, 0.9498, 0.2586], ["O", "2i", 0.213, 0.2684, 0.4776], ["O", "2i", 0.2341, 0.2823, 0.0214], ["O", "2i", 0.273, 0.788, 0.5311], ["O", "2i", 0.2808, 0.7651, 0.9687], ["O", "2i", 0.494, 0.5492, 0.2415]], "relaxed_in": "r²SCAN+U (U = 2.3 eV on Co)", "starting_structure": "a calculated one from the Alexandria database"}, "ground_state": {"method": "r²SCAN+U", "program": "dft", "energy_above_hull_meV_per_atom": 0, "magnetic_order": "antiferromagnetic"}, "notes_on_the_results": {"notes": ["Of the 13.0 that the ions add to the mean permittivity, 1.17 comes from the vibration at 142 cm⁻¹ (kinetic energy 61% Sr and 25% Ir) and 1.08 from that at 200 cm⁻¹ (55% Co and 40% O). The lowest vibration that adds 0.1 or more is at 98 cm⁻¹ (49% Sr, 41% Ir and 10% O), and adds 0.22. The polar vibrations' mean frequency, weighted by what each adds and taken over inverse squares, is 193 cm⁻¹.", "The lowest optical vibration's kinetic energy is 52% O and 48% Sr, and the highest one's 100% O.", "Where the gap without exact exchange is narrow or closed, as it is here, HSE06's electronic permittivity can be far off.", "The structure's symmetry forbids piezoelectricity.", "A comparison in PBEsol, with a U of 3.32 eV on Co and 2.5 eV on Ir, on the crystal relaxed again, gave no result. One of its runs stopped before its end. That relaxation, and any run in PBEsol with phonons or Berry phases, count in this record's times, but not in its values.", "The remaining notes are on the crystal's structure and ground state.", "The crystal's relaxation began in space group P2_1/c with 20 atoms in the primitive cell, and didn't keep that symmetry.", "The ground state's band edges weren't searched for again with spin–orbit coupling, so its gap with that may be too wide.", "The crystal has moments on Ir, which has no U, and in our tests on such compounds the gap in r²SCAN+U was typically a third of HSE06's."]}, "run_times": {"this_property": ["r²SCAN+U finite-difference Γ-point phonons with their ground state (40 atoms, 90 k-points, spin-polarised): 3.7 h on 16 vCPUs (Intel Xeon).", "r²SCAN+U single point with Berry-phase polarisation, 61 runs (40 atoms, 5×5×5 k-mesh, spin-polarised): 91 s to 10 min each on 16 vCPUs, summing to 6.4 h.", "HSE06 single point, with its SCF unconverged (40 atoms, 16 k-points, spin-polarised): 3.6 min on 16 vCPUs (AMD EPYC).", "HSE06 single point (40 atoms, 16 k-points, spin-polarised): 2.1 h on 16 vCPUs (Intel Xeon).", "HSE06 DFPT permittivity and Born charges with their ground state (40 atoms, 16 k-points, further k-points of its own for the field's response, spin-polarised): 51 min on 32 vCPUs (Intel Xeon).", "PBEsol+U single point, 8 runs (40 atoms, spin-polarised): from 11 s (16 k-points) to 2.4 min (128 k-points) on 16 vCPUs, summing to 6.6 min.", "PBEsol+U search for the lowest filling of the orbitals (40 atoms, 8 k-points, spin-polarised, light settings): 3.8 min on 16 vCPUs (Intel Xeon).", "PBEsol+U relaxation (40 atoms, 36 k-points, spin-polarised, 6 steps): 75 s on 16 vCPUs (Intel Xeon).", "PBEsol+U single point with band energies, 2 runs (40 atoms, 90 k-points, spin-polarised): 59 s (bands at 36 k-points) and 3.0 min (bands at 175 k-points) on 16 vCPUs (Intel Xeon).", "PBEsol+U DFPT Γ-point phonons, permittivity and Born charges with their ground state, unfinished (40 atoms, 90 k-points, spin-polarised): 13 h on 32 vCPUs (Intel Xeon).", "Together these used 628 vCPU-hours."]}}